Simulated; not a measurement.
{"formula": "CaLaPt2Ga2", "space_group": "P-3m1", "property": "plasma frequency and Fermi velocity", "method": {"name": "r²SCAN", "program": "The DFT code and BoltzTraP2 26.3.1", "known_error": "In our tests on 28 metals, its plasma frequencies missed the measured ones by 13% in the median and were mostly too high, most of all in the magnets Fe and FeSn, at 1.7 and 2.6 times the measured."}, "notes": ["BoltzTraP2 interpolated the bands from 1322 irreducible k-points. The sums over the Fermi surface are at 300 K, without spin–orbit coupling. The plasma frequency is Drude's, unscreened. All electrons are taken to have one mean free path λ, which isn't calculated. Correlations that make electrons heavier are left out."], "values": {"plasma_frequency_eV": 4.83, "rms_fermi_velocity_1e5_m_per_s": 5.63, "resistivity_times_mean_free_path_1e-16_ohm_m2": 13.0, "lowest_plasma_frequency_eV": 3.48, "highest_plasma_frequency_eV": 5.39, "resistivity_times_mean_free_path_along_best_axis_1e-16_ohm_m2": 11.0, "resistivity_times_mean_free_path_along_worst_axis_1e-16_ohm_m2": 20.6}, "structure": {"cell": {"a": 4.407, "c": 7.76}, "sites": [["Ca", "1a", 0, 0, 0], ["La", "1b", 0, 0, 0.5], ["Pt", "2d", "1/3", "2/3", 0.2445], ["Ga", "2d", "1/3", "2/3", 0.768]], "relaxed_in": "r²SCAN", "starting_structure": "a calculated one from the Alexandria database"}, "ground_state": {"method": "r²SCAN", "program": "dft", "energy_above_hull_meV_per_atom": 37, "magnetic_order": "none"}, "notes_on_the_results": {"notes": ["The plasma frequency is 5.39 eV in the ab plane and 3.48 along c, with a root mean square of 4.83. On their own k-mesh, these sums have 0.61 states per eV and atom at the Fermi level.", "The resistivity times λ is 11.0 × 10⁻¹⁶ Ω m² in the ab plane and 20.6 along c, with a harmonic mean of 13.0."]}, "run_times": {"this_property": ["r²SCAN single point with band energies, 2 runs (6 atoms, 375 k-points): 13 s (bands at 76 k-points) and 16 s (bands at 202 k-points) on 4 vCPUs (AMD EPYC).", "r²SCAN single point with band energies, 5 runs (6 atoms, 375 k-points): from 9 s to 20 s (both of those: bands at 320 k-points) on 16 vCPUs, summing to 63 s.", "BoltzTraP2, band interpolation and Boltzmann transport, 4 runs (6 atoms): from 8 s (6 bands, 493 irreducible k-points) to 16 s (5 bands, 1,322 irreducible k-points) on 4 vCPUs (AMD EPYC), summing to 49 s.", "Together these used 22 vCPU-minutes."]}}